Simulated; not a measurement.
{"formula": "LaMoBO6", "space_group": "P2_1", "property": "spin–orbit splittings at the band edges", "method": {"name": "r²SCAN with spin–orbit coupling", "program": "dft", "known_error": "In our tests on 11 semiconductors with no atom heavier than tellurium, r²SCAN's split-off energies were typically 5% under the measured ones (in Carrier and Wei, arXiv:cond-mat/0403409), while its gaps are usually too narrow, and its spin splittings have had only one test against measurement (Sakano et al., arXiv:1205.3005)."}, "notes": ["The bands, and so the gap, were made self-consistent with spin–orbit coupling, with no atom moved.", "Coordinates of k are in the reciprocal axes of the conventional cell.", "The remaining notes are on the crystal's structure and ground state.", "In a wide-gap oxide of Ti, V, Nb, Ta, Mo or W, the gap in r²SCAN is typically 0 to 15% below the measured edge of absorption, by our tests."], "values": {"r²SCAN_gap_without_the_coupling_eV": 4.04, "r²SCAN_gap_with_the_coupling_eV": 4.03, "valence_top_at": "near k = (0, 0.48, 0.5)", "conduction_bottom_at": "near k = (0.33, 0, −0.17)", "valence_spin_splitting_meV": 3, "conduction_spin_splitting_meV": 1}, "structure": {"cell": {"a": 10.304, "b": 4.17, "c": 16.351, "beta": 98.59}, "sites": [["La", "2a", 0.0119, 0, 0.3132], ["La", "2a", 0.3222, 0.5372, 0.0199], ["La", "2a", 0.3451, 0.0624, 0.6469], ["Mo", "2a", 0.0252, 0.0883, 0.8802], ["Mo", "2a", 0.3079, 0.4696, 0.4541], ["Mo", "2a", 0.3597, 0.1133, 0.213], ["B", "2a", 0.0367, 0.9458, 0.539], ["B", "2a", 0.2958, 0.6166, 0.7942], ["B", "2a", 0.3691, 0.1163, 0.8722], ["O", "2a", 0.003, 0.6215, 0.5326], ["O", "2a", 0.0123, 1.0011, 0.77], ["O", "2a", 0.0314, 0.506, 0.8706], ["O", "2a", 0.1056, 0.0492, 0.6093], ["O", "2a", 0.114, 0.5036, 0.0735], ["O", "2a", 0.1559, 0.5548, 0.3898], ["O", "2a", 0.177, 0.999, 0.9442], ["O", "2a", 0.221, 0.0313, 0.2597], ["O", "2a", 0.2271, 0.5123, 0.724], ["O", "2a", 0.3016, 0.0518, 0.4641], ["O", "2a", 0.3209, 0.56, 0.564], ["O", "2a", 0.3288, 0.9409, 0.8008], ["O", "2a", 0.3357, 0.4407, 0.8657], ["O", "2a", 0.3471, 0.0254, 0.1029], ["O", "2a", 0.3667, 0.5315, 0.2035], ["O", "2a", 0.4381, 0.0162, 0.9428], ["O", "2a", 0.4465, 0.5501, 0.4071], ["O", "2a", 0.4886, 0.5257, 0.7226]], "relaxed_in": "r²SCAN", "starting_structure": "a measured one from the Crystallography Open Database"}, "ground_state": {"method": "r²SCAN", "program": "dft", "energy_above_hull_meV_per_atom": 1, "magnetic_order": "none"}, "notes_on_the_results": {"notes": ["Without the coupling, neither edge is a threefold level that lies clear of the other bands, so no split-off energy is given.", "Spins at the valence edge: the band's two branches lie 2.8 meV apart. The edge lies 0.031 Å⁻¹ from the zone-boundary point k = (0, 0.5, 0.5), where time reversal makes them meet, and 1.5 meV higher than the band there. At that point the level is fourfold, or nearly, so no one linear coefficient describes it. In the directions that were tried, a step of 0.004 Å⁻¹ parts the two levels nearest the gap as an α of up to 0.11 eV Å would, which doesn't count.", "Spins at the conduction edge: the band's two branches lie within 1 meV of each other. The edge lies 0.129 Å⁻¹ from the zone-boundary point k = (0.5, 0, 0), where time reversal makes them meet, and 16 meV lower than the band there. That is more than the splitting, so the edge has been moved by something else, and no linear coefficient describes it. Close to that point the band's branches part by 2αk, with α of 0.12 eV Å roughly along [2 0 1] and next to nothing across it, which doesn't count as the edge's."]}, "run_times": {"this_property": ["r²SCAN+SOC single point with band energies (54 atoms, 16 k-points, with a search for the band edges over many further k-points): 7.3 min on 16 vCPUs (AMD EPYC)."]}}